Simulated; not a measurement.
{"formula": "Cu3VSe4", "space_group": "P-43m", "property": "point defect", "of": {"defect": "interstitial Cu"}, "method": {"name": "r²SCAN supercell at one k-point, searched from several starting structures in PBEsol, corrected for its size, and set against HSE06's band edges", "program": "VASP 6.6.1, with our DFT code for the band edges and the permittivity, and pydefect 0.10.1 for the correction", "known_error": "This sort of defect wasn't checked systematically, but donors' levels deeper than 0.1 eV were 0.4 eV from measured ones on average, and anion vacancies' 0.6 eV; formation energies were 0.5 eV off for Schottky and Frenkel pairs, nearly all in halides, and a like calculation of neutral oxygen vacancies was 0.8 eV off."}, "notes": ["Charges from +3 to −1 were calculated, in a supercell of 48 atoms whose images lie 9.7 Å apart. There, at one mean-value k-point, away from Γ, VASP relaxed ten defect structures with PBEsol, and then, with r²SCAN, the best at each charge that the defect held. A relaxation stops, often at its first step in the second functional, once it is predicted to gain under 4 meV more in the first or 8 meV in the second, and that gain is counted. One that runs out of steps may have up to 50 meV left. The size correction (after Kumagai and Oba) uses a static permittivity of 8.1.", "Where Cu has a partly filled d or f shell, its levels are less sure, since r²SCAN misplaces such a shell.", "Each charge's spin was chosen at a k-point that splits degenerate levels, and in PBEsol unless another came close there, so a higher one may be the true one. Only its likeliest places were calculated, so a lower one may have been missed. Only the nearest neighbours are listed, so longer bonds may be left out.", "The remaining notes are on the crystal's structure and ground state.", "r²SCAN puts Cu's and Ag's filled d levels too high, so such a compound's gap is typically 0.6 to 1.1 eV too narrow, and can close."], "caution": "Some of these results are doubtful; see the notes after them.", "values": {"host_band_gap_eV": 1.73, "stable_charges": [1, 0, -1], "transition_levels": [{"charges": "+1/0", "above_valence_band_eV": 1.09, "below_conduction_band_eV": 0.64}, {"charges": "0/-1", "above_valence_band_eV": 1.36, "below_conduction_band_eV": 0.37}], "formation_energy_with_fermi_level_at_valence_band_top_eV": {"+1": -0.01, "0": 1.08, "-1": 2.45}, "formation_energy_with_fermi_level_in_mid_gap_eV": 0.86, "growth_for_these_energies": {"favours_the_defect": "most", "chemical_potentials_from_elements_at_0_K_eV": {"Cu": 0.0}, "in_equilibrium_with": ["elemental Cu"]}, "opposite_growth": {"chemical_potentials_from_elements_at_0_K_eV": {"Cu": -0.66}, "in_equilibrium_with": ["solid V₅Se₈ from the Materials Project", "solid V₂Se₉ from the Materials Project"], "adds_to_formation_energy_eV": 0.66}, "unpaired_electrons": {"+1": 0, "0": 1, "-1": 2}, "capture_of_a_carrier": {"charge_before": 0, "captures": "hole", "zero_phonon_line_eV": 1.09, "relaxation_energy_eV": 0.03, "mean_phonon_energy_meV": null, "huang_rhys_factor": null, "classical_barrier_to_nonradiative_capture_eV": null, "emission_peak_if_radiative_eV": 1.06, "emission_width_at_300_K_eV": 0.1}}, "structure": {"cell": {"a": 5.582}, "sites": [["Cu", "3c", 0, 0.5, 0.5], ["V", "1b", 0.5, 0.5, 0.5], ["Se", "4e", 0.2573, 0.2573, 0.2573]], "relaxed_in": "r²SCAN", "starting_structure": "a calculated one from the Materials Project"}, "ground_state": {"method": "r²SCAN", "program": "our DFT code", "energy_above_hull_meV_per_atom": 0, "magnetic_order": "none"}, "notes_on_the_results": {"notes": ["Aligned by the mean electrostatic potential, HSE06's valence-band top lies 0.46 eV below r²SCAN's, and its conduction-band bottom 0.27 eV above r²SCAN's, whose gap is 0.99 eV with the supercell's settings. Unless it is said below, a deep level stays put while those edges move, so its depth changes by that edge's shift.", "At a charge of +1, it has 3 Se at 2.54 Å, 3 Cu at 2.60 Å and 1 V at 2.98 Å. At a charge of 0, with one unpaired electron and 72% of the atoms' spin on three V, it has 3 Se at 2.53 Å, 3 Cu at 2.61 Å and 1 V at 2.98 Å. At a charge of −1, with two unpaired electrons and 76% of the atoms' spin on four V, it has 3 Se at 2.53 Å, 3 Cu at 2.60 Å and 1 V at 2.99 Å.", "At a charge of 0 the defect can capture a hole from the valence-band top, which frees 1.09 eV. The atoms then move, by 0.6 amu^½ Å in mass-weighted distance, and give 0.03 eV to phonons, so the emission peaks at 1.06 eV. They relax too little within the cell for the phonons' energy to be told from noise, but by a classical estimate the band is 0.10 eV wide at half its height at 300 K. As it came, that energy is 31 meV, for a Huang–Rhys factor of 1.1, which is only for information. The two states' parabolas cross 8.4 eV up, which is the classical barrier to capture without light. Any error in HSE06's gap passes into these energies. This isn't the light of a transition within Cu's own d or f shells, which wasn't calculated. With so little relaxation the barrier can't be told from noise either. In our tests in GaN, this method's emission peaks were 0.15 to 0.9 eV too low."]}, "run_times": {"this_property": ["Our DFT code, r²SCAN single point (8 atoms, 54 k-points): 7 s on 4 vCPUs (AMD EPYC).", "Our DFT code, HSE06 single point with band energies (8 atoms, 5×5×5 k-mesh, bands at 4 k-points): 63 s on 16 vCPUs (AMD EPYC).", "Our DFT code, r²SCAN single point with band energies (8 atoms, 108 k-points, bands at 4 k-points): 13 s on 4 vCPUs (Intel Xeon).", "Our DFT code, r²SCAN DFPT Γ-point phonons, permittivity and Born charges with their ground state (8 atoms, 128 k-points, further k-points of its own for the field's response): 59 s on 4 vCPUs (AMD EPYC 9R45).", "pydefect, finite-size charge corrections, 14 runs: 2 to 4 s each on 4 vCPUs (AMD EPYC), summing to 41 s.", "Its runs, timed or not, include those on the perfect crystal, and any on an element, but not those behind its hull of competing phases."]}}